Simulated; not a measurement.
{"material": "amorphous Sr₀.₈Hf₀.₂O₀.₇₃N₀.₃₁ on SiGe", "family": "amorphous insulators on silicon, germanium and other cubic channels", "design": {"channel": "SiGe", "host": "Sr", "guest": "Hf", "share": 0.2, "nitrogen": 0.3}, "what": "one cell of amorphous Sr₀.₈Hf₀.₂O₀.₇₃N₀.₃₁", "formula": "Hf10Sr40N16O36", "method": "Quenched from the melt with the learned potential PET-MAD, which also gave the vibrations, and relaxed with its cell in r²SCAN (our DFT code). The gap with vibrations is from one snapshot, so its difference from the gap at rest is noisy. A gap is at Γ. It passes over one filled level for every 20 anions, and up to as many empty ones that are spread over fewer than ten atoms. Our DFT code is version 0.2.0, and VASP is version 6.6.1, in our patched build r10. PET-MAD gives forces in two ways, as the gradient of its energy and by a quicker direct prediction, which needn't agree with it. This cell was quenched with the gradient, and the glasses in the method's own check against measurements with the direct forces. The optical permittivity is from r²SCAN in VASP.", "check_against_measurements": {"summary": "This method failed its check, against internal photoemission from one group on 12 channels and photoemission from seven groups on silicon. Between channels, a change in the insulator's conduction edge over the channel's valence edge was 0.68 eV off (root mean square), where 0.5 was allowed and predicting no change gives 0.70. A change of insulator was 0.69 eV off for electrons, against 0.64, and 0.87 for holes, against 0.92. Without silica, both were about twice as far off as predicting no change. Against internal photoemission, the conduction edges of insulators other than silica lay 0.5 eV too low on silicon, on average, and 0.5 eV too high on germanium. Barriers for holes were 0.7 eV too high on average, and Al₂O₃'s and HfO₂'s on silicon 0.9 to 2.3 eV too high. Nine of the alloy channels weren't compared, SiGe among them. The channel's gap, which the barrier for electrons subtracts, is unchecked, as are the density, the permittivity and the bonds.", "properties": {}}, "caveats": ["By our own rule, a cell is partly crystallised if its cations' strongest Bragg peak is over half a perfect crystal's. Glassy ones have 0.15 to 0.4 of it, and some lie between.", "The hybrid's gaps of these glasses can miss those of real films by about 2 eV either way. Silica's is 9.9 eV against a measured 8.9 (Afanas'ev and Stesmans, 2000)."], "quench_ps": 13.8, "partly_crystallised": false, "density_g_cm3": 5.138, "optical_permittivity_zz": 3.957, "gap_ev": {"r2scan": 1.69, "hse06": 2.302, "dielectric_dependent_pbe0": 3.024, "dielectric_dependent_pbe0_with_vibrations": 3.019}, "cations": {"Hf": {"anions_around": 4.3, "median_bond_angstrom": 2.023}, "Sr": {"anions_around": 5.05, "median_bond_angstrom": 2.553}}, "largest_force_left_ev_angstrom": 0.123, "structure_from_learned_potential": {"lattice_angstrom": [[12.587, 0.0, 0.0], [0.0, 12.587, 0.0], [0.0, 0.0, 12.587]], "sites_fractional": [["Hf", 0.7562, 0.0995, 0.8607], ["O", 0.7246, 0.5941, 0.8778], ["Sr", 0.4082, 0.7384, 0.6466], ["Sr", 0.9334, 0.2062, 0.3404], ["Sr", 0.8561, 0.2684, 0.0737], ["O", 0.4931, 0.59, 0.5732], ["N", 0.5565, 0.7662, 0.7799], ["Sr", 0.2865, 0.2988, 0.7439], ["O", 0.5014, 0.6495, 1.0], ["O", 0.3455, 0.9264, 0.1997], ["N", 0.6919, 0.057, 0.4645], ["Sr", 0.1147, 0.7643, 0.1266], ["O", 0.3204, 0.6383, 0.791], ["N", 0.8985, 0.4407, 0.7019], ["O", 0.8788, 0.9757, 0.6433], ["Sr", 0.7657, 0.4121, 0.8515], ["Sr", 0.5142, 0.1294, 0.5622], ["Sr", 0.6656, 0.6261, 0.6844], ["Hf", 0.9037, 0.5502, 0.158], ["Hf", 0.0448, 0.496, 0.667], ["N", 0.6862, 0.1389, 0.7116], ["Sr", 0.4884, 0.55, 0.8339], ["O", 0.7322, 0.7032, 0.5268], ["O", 0.241, 0.3693, 0.3769], ["Sr", 0.5738, 0.6248, 0.3971], ["O", 0.6206, 0.4151, 0.7174], ["N", 0.0354, 0.2024, 0.1358], ["Sr", 0.5166, 0.41, 0.5535], ["Sr", 0.3828, 0.5721, 0.1325], ["Hf", 0.6202, 0.8119, 0.9226], ["N", 0.7561, 0.2617, 0.262], ["Sr", 0.3406, 0.7789, 0.3252], ["Sr", 0.3969, 0.353, 0.2669], ["Hf", 0.2537, 0.0517, 0.8058], ["Sr", 0.9216, 0.6124, 0.8906], ["Sr", 0.2309, 0.5245, 0.9247], ["O", 0.6004, 0.0601, 0.2252], ["Hf", 0.7877, 0.0912, 0.5909], ["Hf", 0.66, 0.1482, 0.3375], ["O", 0.3956, 0.1248, 0.8156], ["Sr", 0.1499, 0.7313, 0.7386], ["Sr", 0.0031, 0.2414, 0.7155], ["N", 0.6967, 0.2238, 0.9437], ["Sr", 0.667, 0.5908, 0.0639], ["O", 0.0082, 0.5141, 0.2639], ["Sr", 0.3623, 0.7708, 0.9231], ["N", 0.0642, 0.6098, 0.5523], ["O", 0.8762, 0.4554, 0.0329], ["Sr", 0.6226, 0.8695, 0.4917], ["Sr", 0.5659, 0.8776, 0.1713], ["Sr", 0.0375, 0.0351, 0.5278], ["O", 0.4986, 0.8982, 0.978], ["N", 0.7702, 0.5481, 0.2459], ["Sr", 0.282, 0.2671, 0.0134], ["Sr", 0.8687, 0.8544, 0.9928], ["Sr", 0.1291, 0.3759, 0.2227], ["O", 0.3975, 0.2754, 0.6029], ["O", 0.2664, 0.4252, 0.1098], ["N", 0.1636, 0.1109, 0.6884], ["Sr", 0.5259, 0.9703, 0.7701], ["Sr", 0.8777, 0.5927, 0.4284], ["N", 0.085, 0.8582, 0.5925], ["N", 0.7076, 0.9488, 0.8891], ["O", 0.2669, 0.7436, 0.4994], ["Sr", 0.2677, 0.5415, 0.4651], ["Sr", 0.9286, 0.8799, 0.2812], ["O", 0.391, 0.5824, 0.3232], ["O", 0.5291, 0.2211, 0.385], ["Sr", 0.3607, 0.0198, 0.0409], ["O", 0.5352, 0.8023, 0.3423], ["Hf", 0.099, 0.7569, 0.4733], ["Hf", 0.6936, 0.412, 0.2852], ["O", 0.3831, 0.3867, 0.8784], ["Sr", 0.8894, 0.7879, 0.618], ["N", 0.0174, 0.9441, 0.0959], ["Sr", 0.4079, 0.0746, 0.3019], ["O", 0.4673, 0.946, 0.5862], ["O", 0.6995, 0.7789, 0.0627], ["O", 0.2491, 0.0703, 0.4228], ["Sr", 0.7706, 0.3537, 0.5882], ["O", 0.6727, 0.4409, 0.4389], ["O", 0.1361, 0.3678, 0.6467], ["Sr", 0.2294, 0.24, 0.5085], ["O", 0.1331, 0.8165, 0.3167], ["O", 0.9881, 0.0353, 0.3511], ["O", 0.964, 0.7854, 0.8221], ["N", 0.8969, 0.2004, 0.55], ["Sr", 0.1552, 0.014, 0.2599], ["O", 0.9408, 0.6847, 0.0837], ["N", 0.1845, 0.0826, 0.9472], ["Hf", 0.0401, 0.0849, 0.0251], ["O", 0.0858, 0.5589, 0.8054], ["O", 0.569, 0.4194, 0.1906], ["Sr", 0.0128, 0.9601, 0.7791], ["O", 0.9214, 0.106, 0.9005], ["O", 0.9412, 0.765, 0.4265], ["N", 0.3921, 0.1869, 0.1426], ["Sr", 0.2734, 0.9448, 0.5666], ["O", 0.2798, 0.8969, 0.7776], ["Sr", 0.5796, 0.2223, 0.1061], ["Sr", 0.54, 0.2646, 0.8139], ["O", 0.2491, 0.6745, 0.0401]]}, "structure_after_r2scan": {"lattice_angstrom": [[12.642, 0.117, 0.417], [0.117, 12.799, -0.072], [0.417, -0.072, 12.178]], "sites_fractional": [["Hf", 0.7736, 0.1172, 0.858], ["O", 0.6825, 0.6007, 0.8927], ["Sr", 0.4146, 0.7418, 0.644], ["Sr", 0.9419, 0.2034, 0.3301], ["Sr", 0.8732, 0.2811, 0.0618], ["O", 0.4757, 0.5706, 0.5684], ["N", 0.5747, 0.7657, 0.7564], ["Sr", 0.2573, 0.2955, 0.7469], ["O", 0.4641, 0.6394, 0.9745], ["O", 0.3751, 0.9442, 0.2138], ["N", 0.7488, 0.0196, 0.4533], ["Sr", 0.0714, 0.7565, 0.1581], ["O", 0.3017, 0.6425, 0.785], ["N", 0.865, 0.4953, 0.6835], ["O", 0.8839, 0.0188, 0.6981], ["Sr", 0.7456, 0.4275, 0.8536], ["Sr", 0.4882, 0.1061, 0.5995], ["Sr", 0.6667, 0.6077, 0.6619], ["Hf", 0.9268, 0.5383, 0.1276], ["Hf", 0.0245, 0.5004, 0.6577], ["N", 0.6718, 0.1293, 0.7123], ["Sr", 0.4493, 0.5236, 0.8112], ["O", 0.7465, 0.7172, 0.5248], ["O", 0.2724, 0.3778, 0.3739], ["Sr", 0.5616, 0.6017, 0.3814], ["O", 0.603, 0.4051, 0.7209], ["N", 0.0509, 0.2166, 0.1368], ["Sr", 0.5141, 0.3813, 0.5486], ["Sr", 0.3451, 0.6081, 0.1351], ["Hf", 0.5796, 0.7322, 0.9168], ["N", 0.7557, 0.2388, 0.2612], ["Sr", 0.367, 0.7983, 0.3475], ["Sr", 0.423, 0.3763, 0.2362], ["Hf", 0.2588, 0.0431, 0.8089], ["Sr", 0.8884, 0.6304, 0.8732], ["Sr", 0.1891, 0.5393, 0.9423], ["O", 0.6073, 0.0433, 0.2531], ["Hf", 0.7917, 0.0924, 0.5961], ["Hf", 0.6761, 0.1283, 0.3574], ["O", 0.4096, 0.0922, 0.8047], ["Sr", 0.1449, 0.7212, 0.7102], ["Sr", 0.9953, 0.2248, 0.7296], ["N", 0.7261, 0.2519, 0.9306], ["Sr", 0.6901, 0.6032, 0.0979], ["O", 0.0777, 0.5346, 0.1235], ["Sr", 0.3223, 0.7834, 0.9153], ["N", 0.0678, 0.6045, 0.5361], ["O", 0.8673, 0.4649, 0.004], ["Sr", 0.6281, 0.8593, 0.47], ["Sr", 0.5656, 0.8848, 0.1546], ["Sr", 0.0453, 0.0473, 0.5341], ["O", 0.4843, 0.8689, 0.9674], ["N", 0.8594, 0.4741, 0.2654], ["Sr", 0.2864, 0.2674, 0.0273], ["Sr", 0.8363, 0.8764, 0.0016], ["Sr", 0.1413, 0.3955, 0.2347], ["O", 0.3807, 0.2662, 0.606], ["O", 0.2888, 0.4326, 0.1181], ["N", 0.1651, 0.113, 0.7036], ["Sr", 0.5685, 0.9595, 0.811], ["Sr", 0.8797, 0.5995, 0.439], ["N", 0.055, 0.8595, 0.5747], ["N", 0.6944, 0.0213, 0.9527], ["O", 0.2577, 0.7431, 0.5206], ["Sr", 0.2835, 0.5488, 0.4782], ["Sr", 0.8949, 0.9144, 0.3102], ["O", 0.3873, 0.6026, 0.3208], ["O", 0.5546, 0.2, 0.435], ["Sr", 0.384, 0.0253, 0.0402], ["O", 0.5684, 0.7726, 0.3119], ["Hf", 0.0979, 0.7546, 0.4561], ["Hf", 0.7257, 0.3962, 0.299], ["O", 0.3617, 0.3701, 0.8724], ["Sr", 0.8662, 0.8236, 0.6392], ["N", 0.9974, 0.9508, 0.1097], ["Sr", 0.4162, 0.0989, 0.312], ["O", 0.4501, 0.9224, 0.5394], ["O", 0.6782, 0.7746, 0.0342], ["O", 0.241, 0.0764, 0.4253], ["Sr", 0.7687, 0.3537, 0.598], ["O", 0.6864, 0.4421, 0.4516], ["O", 0.1066, 0.3628, 0.6516], ["Sr", 0.2261, 0.2491, 0.5023], ["O", 0.1772, 0.8152, 0.3186], ["O", 0.0068, 0.0393, 0.3565], ["O", 0.9257, 0.8032, 0.8243], ["N", 0.8933, 0.2069, 0.5546], ["Sr", 0.1714, 0.9958, 0.2597], ["O", 0.8855, 0.6805, 0.0892], ["N", 0.2003, 0.0648, 0.9651], ["Hf", 0.0467, 0.0859, 0.0376], ["O", 0.0619, 0.5674, 0.7976], ["O", 0.6103, 0.4662, 0.2242], ["Sr", 0.029, 0.9527, 0.7986], ["O", 0.9385, 0.1179, 0.9158], ["O", 0.9714, 0.7439, 0.358], ["N", 0.4305, 0.1969, 0.1311], ["Sr", 0.2596, 0.9393, 0.5602], ["O", 0.244, 0.8919, 0.7675], ["Sr", 0.6263, 0.1664, 0.0948], ["Sr", 0.5363, 0.2546, 0.8305], ["O", 0.2139, 0.6973, 0.0392]]}, "run_times": ["r²SCAN and HSE06 on the channel's crystal in our DFT code (8 atoms): 40 s on 16 vCPUs (AMD EPYC).", "melt and quench of the insulator on the channel with PET-MAD, 10 runs (223 atoms): 496 to 1,377 s each on 16 vCPUs (AMD EPYC, Intel Xeon).", "r²SCAN relaxation of the stack in our DFT code, 10 runs (223 atoms): 340 to 1,038 s each on 16 vCPUs (AMD EPYC, Intel Xeon).", "melt, quench and vibrations of the glass with PET-MAD, on its energy's gradient, 6 runs (102 atoms): 2,500 to 3,057 s each on 4 vCPUs (AMD EPYC).", "r²SCAN relaxation of the glass in our DFT code, 6 runs (102 atoms): 167 to 1,111 s each on 16 vCPUs (AMD EPYC, Intel Xeon).", "levels of the glass in our DFT code, once with HSE06 and twice with dielectric-dependent PBE0, 6 runs (102 atoms): 448 to 705 s each on 16 vCPUs (AMD EPYC, Intel Xeon)."]}